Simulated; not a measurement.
{"formula": "CoPd2Ag", "space_group": "P4/mmm", "property": "magnetic ground state among collinear orders", "method": {"name": "r²SCAN", "program": "dft", "known_error": "On metals of V to Ni other than oxides and halides in our tests, it told rightly whether a magnet has a net moment or is an antiferromagnet in 82 of 96, made strong magnets' net moments 14% too large on average, and gave moments to 13 of 22 that have no magnetic order. Its competing phases and elements may have used any of our builds. Put on one zero, their energies agreed within 0.13 meV per atom in nine of ten, but about one magnetic run in fifty ended in another state."}, "notes": ["The moments are spins alone, and a site's is that within a sphere whose radius is about 0.4 of its atom's shortest bond.", "r²SCAN puts the magnetic metals Cr, Fe and Co too low in energy beside many of their compounds, so one that has been made can seem unstable, most of all where that element is among its competing phases.", "Plain r²SCAN's moments in the antiferromagnetic metals that we tested were about right where the measured ones are large, but 1 to 2 μB too high where those are about 2 μB or less. Plain r²SCAN also gives moments, small or large, to many metals that have no magnetic order."], "caution": "Some of these results are doubtful; see the notes after them.", "values": {"magnetic_order": "antiferromagnetic", "kind_of_order_is_decided_in_this_method": false, "net_moment_μB_per_formula_unit": 0.0, "site_moments_μB": {"Co": [2.3, -2.3], "Pd": [0.27, -0.27]}, "list_of_orders": [{"order": "parallel spins", "energy_meV_per_magnetic_atom": 0}, {"order": "the ground state's order (spins opposed in none of the Co–Co pairs at 2.80 Å and all at 7.49 Å)", "energy_meV_per_magnetic_atom": 0.8}, {"order": "spins opposed in all of the Co–Co pairs at 2.80 Å and none at 7.49 Å", "energy_meV_per_magnetic_atom": 55}, {"order": "spins opposed in half of the Co–Co pairs at 2.80 Å and none at 7.49 Å", "energy_meV_per_magnetic_atom": 55}]}, "structure": {"cell": {"a": 2.804, "c": 7.49}, "sites": [["Co", "1a", 0, 0, 0], ["Pd", "2h", 0.5, 0.5, 0.2233], ["Ag", "1b", 0, 0, 0.5]], "relaxed_in": "r²SCAN", "starting_structure": "a calculated one from the Alexandria database"}, "ground_state": {"method": "r²SCAN", "program": "dft", "energy_above_hull_meV_per_atom": 36}, "notes_on_the_results": {"notes": ["By their coarse meshes of k-points, the list's energies can be several meV off.", "The magnetic order is undecided, since the lowest states are too close to rank with confidence. One of them has a net moment of 2.7 μB per formula unit, and the values are for another. Spins are parallel out to 6.27 Å, and opposed in all of the Co–Co pairs at 7.49 Å and in none at 7.93 Å. The spins form alternating (001) layers, 7.5 Å apart.", "This is the lowest state found from ten collinear starts. The list's distances and energies, per Co, are from rougher runs with fewer k-points, on the structure relaxed from parallel spins. With the full k-points, and relaxed only where that promised a gain, this state lies 0.7 meV per Co below parallel spins. Relaxing this order promised next to no gain, so its structure is the one to which the parallel start relaxed. The list leaves out further states, from +57 up."]}}